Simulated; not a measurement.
{"title": "A matched pair for the selective deposition of HfO₂: Hf(NMe₂)₄, with hexyne as the inhibitor, on Co(0001) and on HfO₂", "precursor": "Hf(NMe₂)₄ [tetrakis(dimethylamido)hafnium]", "inhibitor": "hexyne [3-hexyne]", "co-reactant": "H₂O [water]", "series": ["Selective deposition: Hf(NMe₂)₄ [tetrakis(dimethylamido)hafnium], after hexyne [3-hexyne], on two surfaces. The first is each member in turn, and the second is amorphous HfO₂ with 6.7 OH per nm²", "Selective deposition: Hf(NMe₂)₄ [tetrakis(dimethylamido)hafnium], after each inhibitor, on two surfaces. The first is bare Co(0001), and the second is amorphous HfO₂ with 6.7 OH per nm²"], "method": "Plane-wave PAW DFT, on periodic slabs. Learned potentials quenched any glass and proposed the poses and paths, and r²SCAN+rVV10 refined the lowest, so it gives the structures, bond lengths and charges. The other functionals' energies are single points on those structures, with hybrids only where the slab has a gap. A lower pose or path may exist, and only a few sorts of first reaction were searched. On a layer those were up to three sorts at what is left of the surface, and one attack on the inhibitor.", "known_errors": "Such calculations failed our test of whether they predict a measured selectivity. A kinetic rule, which we fixed beforehand, turned their energies into a call of growth on one surface, on the other, or with no selectivity. It was right for 22 of 50 published cases (44%), where always saying “no selectivity” is right for 25. Of the 25 selective cases it got 6 and had 3 backwards, and it called 9 of the other 25 selective. Where all the functionals agreed it was right for 19 of 38. On 24 further cases it got 11, as does that same guess. This tests the slabs, the energies and that rule together, and says nothing of any one energy's accuracy. The simpler comparisons of rates that are given here weren't tested themselves, and neither they nor the methods' agreement should be read as a forecast of whether or where a film grows. Each surface is one small, ideal patch, which is taken to stay as it is. A rate is that of the most reactive site that was found, however scarce, so a face with few such sites can seem as reactive as one with many. Steps, grain boundaries, dirt, later reactions, the precursor's decomposition in the gas and the growth of nuclei are left out, so a ratio of first steps' rates isn't a film's selectivity. This method's transition states missed our check against measurements: r²SCAN+rVV10 put 18 of 19, mostly of small molecules on silicon and metals, lower against the gas than experiments do, and was off by 0.38 eV on average (76% of their mean size, or 3.7 decades in a rate at 250 °C), and rev-vdW-DF2 by 0.30 eV (59%). A second check judged r²SCAN+rVV10's mean errors by pass marks that we fixed beforehand. Its measurements are mostly of small molecules, and its desorptions mostly of weakly bound ones, near 200 K. The 55 free-energy barriers to desorption from metals were 22% off, mostly too high, which passes, but is no better than guessing one value for all (rev-vdW-DF2 was 30% off, mostly too low, and misses). Without Au and Ag r²SCAN+rVV10's error is 32%, which would miss. The 31 on bare oxides and graphite were 18% off, which passes (rev-vdW-DF2 was 29% off, and misses). The 20 prefactors of desorption were 1.5 decades off, mostly too high, which only just passes, but is no better than guessing one value for all. The 16 free-energy barriers to a first reaction on metals were 26% off, mostly too low, which misses (rev-vdW-DF2 was 26% off, mostly too low, and misses). The 14 free-energy barriers to a layer's decomposition on metals were 51% off, mostly too high, which misses, and is no better than guessing one value for all (rev-vdW-DF2 was 50% off, and misses). The worst was four times too high, in a perfect layer that left its fragments no free site, and 3 more layers gave no value. The 10 chances that a precursor reacts at a collision were 4.2 decades off, too high in 8, which misses, and is no better than guessing one value for all (rev-vdW-DF2 was 4.0 decades off, too high in 8, and misses). About half of those references are our estimates from the dose that saturates a face, whereas the calculation is for its best site. The 12 chances that H₂ or CH₄ reacts at a collision with a metal were 1.6 decades off, too high in 12, which passes (rev-vdW-DF2 was 1.0 decades off, too high in 10, and passes). The 43 full layers' densities were 27% off, which misses. On metals the outcome was right for 42 of 43 molecules that react on heating, and 18 of 27 that leave whole, which misses. Another 5 of its slowest cases hadn't ended. No rate was checked for a precursor of Mo, Ru or Hf, on a native oxide, or for any precursor on a layer.", "definitions": "Energies are electronic ones, in eV, with no zero-point term. A binding energy, a top and a reaction energy count from the surface and the molecule apart, and are negative where they lie lower. A reaction's top is its highest saddle, or what stands in for one, and its products may lie higher still. Its barrier is that top above the whole molecule's bound state, as it's given. No barrier was searched between that state and the gas or a path's start, so the desorption barrier is taken as the binding's size. A reaction's values are those of the site where its path was followed, and its product may lie lower at another. A table of the fastest reaction's rates takes each method's own fastest at each temperature. But on a layer each reaction's way in from the gas was followed too, and gives the top where it's the harder step. A layer's loss counts from the intact layer, with any co-reactant apart. It's that of one of the better-held molecules, so a weaker one may go sooner, and the last ones later. A method that has no value for it is given r²SCAN+rVV10's in the fates. Those and the uptakes are a freshly dosed layer's, before any co-reactant. A star marks what is bound to the surface, and ·H a molecule or ligand that has taken up a hydrogen.", "rates": {"about": "Rates are by transition-state theory, from each named method's energies on r²SCAN+rVV10's structures, with a value for each temperature. The spread is the range of the methods' logarithms. rev-vdW-DF2 and optB88-vdW are close kin, so their agreement shows little. Gases are ideal, with their translation, rigid rotation, symmetry number and spin. Calculated vibrations are r²SCAN+rVV10's harmonic ones, of the whole molecule and of the surface's light atoms that it engages. A small imaginary one counts as real, and any under 50 cm⁻¹ is raised to that. Estimated vibrations come from a rule of ours, which turns a gas's rigid motions into soft vibrations and is fitted to calculated ones, so their prefactors are only typical ones. On 919 calculated states, most of them outside that fit, it misses the free energy's thermal part by 12% on average (about 13-fold in a rate at 280 °C), and by far more with bulky ligands, so it's shifted to match a like calculated state where there is one. For a bulky precursor that is bonded or reacting on an insulator's layer, that shift instead comes from fits of ours to how tightly its structure is held, made on about 4,000 calculated states. With each face left out in turn, they miss those states' thermal part by 5% on average (about threefold in a rate at 250 °C). They're less sure in the most crowded states, and at a top that is no saddle. On a conductor's layer the same fits are used, and are less sure, since they were made on insulators. They're corrected there by half of their mean miss on the clean face, for that precursor or else for others. Every site is taken to cover 0.2 nm², to match the calculated one, to ignore its neighbours and to trap each molecule that strikes it while it's empty. Desorption follows from that by detailed balance. “At once” marks a constant over kT/h, about 10¹³ s⁻¹, where this theory fails and no spread is given. A reaction's rate is how fast an unreacted site is converted for good, if that were its only reaction. A product can fall back until its by-product leaves, or until a further step uses it up, which is assumed to take a second. Only the time that a site spends unreacted is counted, so a rate can exceed that step's. A layer's group that leaves as a molecule counts as lost only once it's in the gas. An H atom that splits off an arriving molecule on a metal is assumed not to return. The rate includes the wait for a molecule, so it can't exceed the collisions, and methods that all reach that limit may still differ on the barrier. Tunnelling, other conformers and a weakly bound molecule's free gliding are left out, so the spread isn't the whole error. These are single steps on an ideal face, and not rates of growth.", "celsius": [150, 250, 350], "pressures_Pa": {"precursor": 10, "inhibitor": 100, "co-reactant": 100}}, "surfaces": {"Co(0001)": {"is": "bare Co(0001)", "work_function_eV": {"r²SCAN+rVV10": 5.11}}, "HfO₂": {"is": "amorphous HfO₂ with 6.7 OH per nm²", "note": "This is one patch of 1.2 nm² of one glass, whose sites differ from each other and from other patches'.", "slab's_band_edges_from_the_vacuum_eV": {"r²SCAN+rVV10": {"highest_filled": -5.69, "lowest_empty": -1.4}, "HSE06-D3(BJ)": {"highest_filled": -6.39, "lowest_empty": -1.07}}}}, "precursor_on_the_clean_surfaces": {"HfO₂": {"cell": "1.19 nm², 105 atoms before the gas, 1×1 k-points and 540 eV", "doubts": ["Some of these results are doubtful; see the notes after them."], "whole_molecule": {"held_by": "1 bond between its Hf and the face's O, 1 bond between its N and the face's Hf and 1 hydrogen bond between its N and the face's H", "shortest_distances_Å": {"its Hf to the face's O": 2.13, "its N to the face's Hf": 2.33, "its N to the face's H": 1.88}, "its_most_stretched_bond": "Hf–N, by 11%", "bader_charge_of_the_bound_molecule_e": 0.07, "binding_energy_eV": {"r²SCAN+rVV10": -2.19, "rev-vdW-DF2": -1.83, "optB88-vdW": -2.14, "HSE06-D3(BJ)": -2.18, "ωB97M-V": -2.24, "spread": "0.41 eV (19%)"}, "vibrations": "calculated", "desorption": {"log10_rate_constant_per_second": {"r²SCAN+rVV10": [-2.5, 2.2, 5.5], "rev-vdW-DF2": [1.7, 5.7, 8.3], "optB88-vdW": [-1.9, 2.7, 5.9], "HSE06-D3(BJ)": [-2.4, 2.3, 5.5], "ωB97M-V": [-3.2, 1.7, 5.0], "spread": [4.9, 4.0, 3.3]}}}, "fastest_reaction_by_r²SCAN+rVV10_at_250_C": {"equation": "O–H* + Hf(NMe₂)₄ → O–Hf(NMe₂)₃* + HNMe₂", "doubts": ["Some of these results are doubtful; see the notes after them."], "sort": "exchange of its NMe₂ with the face's O–H", "lengths_at_its_top_Å": {"O–H, parting": 1.1, "H–N, forming": 1.5, "Hf–O, forming": 2.56}, "barrier_eV": {"r²SCAN+rVV10": 0.13, "rev-vdW-DF2": 0.16, "optB88-vdW": 0.12, "HSE06-D3(BJ)": 0.13, "ωB97M-V": 0.11, "spread": "0.05 eV (38%)"}, "desorption_barrier_of_the_by_product_eV": {"r²SCAN+rVV10": 1.08, "rev-vdW-DF2": 0.94, "optB88-vdW": 1.08, "HSE06-D3(BJ)": 0.92, "ωB97M-V": 1.17, "spread": "0.25 eV (23%)"}, "vibrations": "calculated and estimated", "notes_on_the_results": {"doubts": ["Another proposed path, which might be lower, came to nothing in DFT."]}}, "log10_rate_of_the_fastest_reaction_per_site_per_second": {"r²SCAN+rVV10": [4.1, 4.1, 4.0], "rev-vdW-DF2": [4.1, 4.1, 3.9], "optB88-vdW": [4.1, 4.1, 4.0], "HSE06-D3(BJ)": [4.1, 4.1, 4.0], "ωB97M-V": [4.1, 4.1, 4.0], "spread": [0.0, 0.0, 0.1]}, "other_reactions": [{"equation": "Hf(NMe₂)₄ → HfC₈H₂₄N₄(H)*, with what it took from the face in brackets", "no_result": "DFT followed it, but its top, its product or its rate was unsound, so its values are left out. As calculated it wasn't clearly faster than those that are given, though it might be."}, {"equation": "Hf(NMe₂)₄ → Hf(NMe₂)₃* + NMe₂*", "no_result": "DFT followed it, but its top, its product or its rate was unsound, so its values are left out. As calculated it wasn't clearly faster than those that are given, though it might be."}], "notes_on_the_results": {"doubts": ["The face has rearranged under the bound molecule, in that 1 of its Hf–O bonds parted. The binding includes that, and no barrier to it was searched for."]}}, "Co(0001)": "It isn't given here."}, "inhibitor_on_the_clean_surfaces": {"Co(0001)": {"cell": "0.84 nm², 64 atoms before the gas, 3×3 k-points and 510 eV", "whole_molecule": {"held_by": "6 bonds between its C and the face's Co", "shortest_distances_Å": {"its C to the face's Co": 2.03}, "its_most_stretched_bond": "C–C, by 15%", "bader_charge_of_the_bound_molecule_e": -0.76, "binding_energy_eV": {"r²SCAN+rVV10": -3.16, "rev-vdW-DF2": -2.91, "optB88-vdW": -2.82, "spread": "0.34 eV (11%)"}, "vibrations": "calculated", "desorption": {"log10_prefactor_per_second_at_250_C": 18.8, "log10_rate_constant_per_second": {"r²SCAN+rVV10": [-18.4, -11.2, -6.4], "rev-vdW-DF2": [-15.4, -8.9, -4.4], "optB88-vdW": [-14.3, -8.0, -3.7], "spread": [4.1, 3.2, 2.7]}}}, "fastest_reaction_by_r²SCAN+rVV10_at_250_C": {"equation": "hexyne → C₆H₉* + H*, by C–H scission", "doubts": ["Some of these results are doubtful; see the notes after them."], "sort": "scission of one of its C–H bonds", "lengths_at_its_top_Å": {"C–H, parting": 1.59}, "bader_charge_of_the_gas's_atoms_at_its_end_e": -1.15, "barrier_eV": {"r²SCAN+rVV10": 0.64, "rev-vdW-DF2": 0.52, "optB88-vdW": 0.62, "spread": "0.12 eV (19%)"}, "top_eV": {"r²SCAN+rVV10": -2.52, "rev-vdW-DF2": -2.39, "optB88-vdW": -2.2, "spread": "0.32 eV (13%)"}, "reaction_energy_eV": {"r²SCAN+rVV10": -2.97, "rev-vdW-DF2": -2.77, "optB88-vdW": -2.61, "spread": "0.36 eV (12%)"}, "vibrations": "calculated", "log10_prefactor_per_second_at_250_C": 13.4, "notes_on_the_results": {"doubts": ["By r²SCAN+rVV10 at 250 °C its H could return within a second, so its rate holds only if that H is carried off.", "Its reaction energy is that of a lower form of the product, to which no way was calculated."]}}, "log10_rate_of_the_fastest_reaction_per_site_per_second": {"r²SCAN+rVV10": [5.4, 5.4, 5.4], "rev-vdW-DF2": [5.5, 5.4, 5.4], "optB88-vdW": [5.4, 5.4, 5.4], "spread": [0.1, 0.0, 0.0]}}, "HfO₂": {"cell": "1.19 nm², 105 atoms before the gas, 1×1 k-points and 540 eV", "whole_molecule": {"held_by": "no bond or hydrogen bond, going by distances", "shortest_distances_Å": {"its C to the face's Hf": 2.91}, "bader_charge_of_the_bound_molecule_e": 0.02, "binding_energy_eV": {"r²SCAN+rVV10": -0.95, "rev-vdW-DF2": -0.77, "optB88-vdW": -1.01, "HSE06-D3(BJ)": -1.05, "ωB97M-V": -1.04, "spread": "0.28 eV (29%)"}, "vibrations": "calculated", "desorption": {"log10_prefactor_per_second_at_250_C": 17.0, "log10_rate_constant_per_second": {"r²SCAN+rVV10": [6.9, 8.8, 10.1], "rev-vdW-DF2": [9.0, 10.6, 11.6], "optB88-vdW": [6.2, 8.3, 9.6], "HSE06-D3(BJ)": [5.7, 7.9, 9.3], "ωB97M-V": [5.9, 8.0, 9.4], "spread": [3.3, 2.7, 2.3]}}}, "fastest_reaction_by_r²SCAN+rVV10_at_250_C": {"equation": "O–H* + hexyne → O–(hexyne·H)*", "doubts": ["Some of these results are doubtful; see the notes after them."], "sort": "addition of the face's O–H across its C≡C bond", "lengths_at_its_top_Å": {"O–H, parting": 0.99, "O–H, forming": 1.73, "O–C, forming": 2.08}, "bader_charge_of_the_gas's_atoms_at_its_end_e": 0.55, "barrier_eV": {"r²SCAN+rVV10": 1.72, "rev-vdW-DF2": 1.65, "optB88-vdW": 1.7, "HSE06-D3(BJ)": 1.89, "ωB97M-V": 1.97, "spread": "0.32 eV (19%)"}, "top_eV": {"r²SCAN+rVV10": 0.77, "rev-vdW-DF2": 0.88, "optB88-vdW": 0.69, "HSE06-D3(BJ)": 0.84, "ωB97M-V": 0.93, "spread": "0.24 eV (31%)"}, "reaction_energy_eV": {"r²SCAN+rVV10": -1.93, "rev-vdW-DF2": -1.78, "optB88-vdW": -1.92, "HSE06-D3(BJ)": -2.05, "ωB97M-V": -1.83, "spread": "0.27 eV (14%)"}, "vibrations": "calculated", "log10_prefactor_per_second_at_250_C": 10.8, "notes_on_the_results": {"doubts": ["Its top is that of an earlier step, on the one way that DFT traced back from its path's start, and another way might be lower."]}}, "log10_rate_of_the_fastest_reaction_per_site_per_second": {"r²SCAN+rVV10": [-10.8, -8.9, -7.6], "rev-vdW-DF2": [-12.0, -9.9, -8.5], "optB88-vdW": [-9.8, -8.1, -6.9], "HSE06-D3(BJ)": [-11.8, -9.6, -8.2], "ωB97M-V": [-12.8, -10.4, -8.9], "spread": [3.0, 2.3, 2.0]}}}, "inhibitor_layers": {"Co(0001)": {"form": "a layer of C₆H₉ from hexyne, held by C–Co bonds (hexyne → C₆H₉* + ½ H₂)", "molecules_in_the_cell": 5, "molecules_per_nm2": 3.4, "height_Å": 5.0, "bonds_to_the_face": {"C–Co": {"for_each_molecule": 7.0, "mean_Å": 2.06}}, "share_of_the_face_hidden_from_above": 0.96, "widest_opening_from_above_Å": 1.3, "widest_opening_with_one_missing_Å": 3.6, "energy_of_adding_the_first_eV": {"r²SCAN+rVV10": -2.38, "rev-vdW-DF2": -2.32, "optB88-vdW": -2.21, "spread": "0.17 eV (7%)"}, "loss_by_H₂O": {"equation": "C₆H₉* + H₂O → hexyne + OH*", "doubts": ["Some of these results are doubtful; see the notes after them."], "top_eV": {"r²SCAN+rVV10": 0.59, "rev-vdW-DF2": 0.8, "optB88-vdW": 0.77, "spread": "0.21 eV (36%)"}, "reaction_energy_with_the_by_product_in_the_gas_eV": {"r²SCAN+rVV10": 0.73, "rev-vdW-DF2": 1.06, "optB88-vdW": 0.98, "spread": "0.33 eV (45%)"}, "vibrations": "calculated", "log10_rate_per_molecule_per_second": {"r²SCAN+rVV10": [-4.6, -3.3, -2.4], "rev-vdW-DF2": [-7.0, -5.3, -4.1], "optB88-vdW": [-6.7, -5.0, -3.9], "spread": [2.4, 2.0, 1.7]}, "notes_on_the_results": {"doubts": ["A stretch of its way has no located saddle, and a higher one may lie there.", "The layer is crowded, in that its weakest molecule gains 1.4 eV less than a lone one in r²SCAN+rVV10. Any one molecule's loss can relieve that, so a fast loss may only thin the layer."]}}}, "HfO₂": {"no_layer": "No layer was built, since by r²SCAN+rVV10 the whole molecule leaves within a second even at 100 °C, and no reaction that was found would leave a lasting product within an hour at 1 kPa and up to 400 °C."}}, "precursor_on_a_full_layer": {"Co(0001)": {"cell": "1.47 nm², with 187 atoms in the slab and its layer, 2×2 k-points and a cutoff of 510 eV", "not_searched": ["No attack on the inhibitor was searched, since none of the usual sorts suits it and this precursor."], "whole_molecule": {"held_by": "no bond or hydrogen bond, going by distances", "shortest_distances_Å": {"its Hf to an inhibitor's H": 3.43}, "height_of_its_Hf_above_the_undisturbed_layer's_highest_heavy_atom_Å": 3.2, "bader_charge_of_the_bound_molecule_e": 0.01, "binding_energy_eV": {"r²SCAN+rVV10": -0.76, "rev-vdW-DF2": -0.65, "optB88-vdW": -0.96, "spread": "0.31 eV (41%)"}, "vibrations": "estimated", "desorption": {"log10_prefactor_per_second_at_250_C": 19.1, "log10_rate_constant_per_second": {"r²SCAN+rVV10": [11.4, 12.9, "at once"], "rev-vdW-DF2": [12.6, "at once", "at once"], "optB88-vdW": [9.0, 10.9, 12.2], "spread": [3.6, null, null]}}}, "fastest_reaction_by_r²SCAN+rVV10_at_250_C": {"equation": "Hf(NMe₂)₄ → C₈H₂₃HfN₄* + H*, by C–H scission", "doubts": ["Its way in between the inhibitors wasn't followed all the way from the gas, and may have a higher point.", "Some of these results are doubtful; see the notes after them."], "sort": "scission of one of its C–H bonds", "lengths_at_its_top_Å": {"C–H, parting": 1.81}, "barrier_eV": {"r²SCAN+rVV10": 2.22, "rev-vdW-DF2": 2.25, "optB88-vdW": 2.29, "spread": "0.07 eV (3%)"}, "top_eV": {"r²SCAN+rVV10": 1.47, "rev-vdW-DF2": 1.59, "optB88-vdW": 1.33, "spread": "0.26 eV (18%)"}, "reaction_energy_eV": {"r²SCAN+rVV10": 0.34, "rev-vdW-DF2": 0.53, "optB88-vdW": 0.26, "spread": "0.27 eV (79%)"}, "vibrations": "estimated", "log10_prefactor_per_second_at_250_C": 11.0, "notes_on_the_results": {"doubts": ["Its product has a HfC₈H₂₃N₄ with no bond to the face or the layer. Whether that would stay wasn't calculated."]}}, "log10_rate_of_the_fastest_reaction_per_site_per_second": {"r²SCAN+rVV10": [-21.0, -17.8, -15.6], "rev-vdW-DF2": [-22.5, -19.0, -16.6], "optB88-vdW": [-19.3, -16.4, -14.5], "spread": [3.2, 2.6, 2.1]}}}, "precursor_on_a_layer_with_one_molecule_missing": {"Co(0001)": {"cell": "1.47 nm², with 172 atoms in the slab and its layer, 2×2 k-points and a cutoff of 510 eV", "not_searched": ["No attack on the inhibitor was searched, since none of the usual sorts suits it and this precursor."], "whole_molecule": {"held_by": "no bond or hydrogen bond, going by distances", "shortest_distances_Å": {"its H to the face's Co": 2.64}, "height_of_its_Hf_above_the_undisturbed_layer's_highest_heavy_atom_Å": 2.2, "bader_charge_of_the_bound_molecule_e": -0.01, "binding_energy_eV": {"r²SCAN+rVV10": -0.89, "rev-vdW-DF2": -0.71, "optB88-vdW": -1.04, "spread": "0.33 eV (37%)"}, "vibrations": "estimated", "desorption": {"log10_prefactor_per_second_at_250_C": 19.1, "log10_rate_constant_per_second": {"r²SCAN+rVV10": [9.8, 11.6, 12.8], "rev-vdW-DF2": [12.0, "at once", "at once"], "optB88-vdW": [8.0, 10.2, 11.6], "spread": [4.0, null, null]}}}, "fastest_reaction_by_r²SCAN+rVV10_at_250_C": {"equation": "Hf(NMe₂)₄ → C₈H₂₃HfN₄* + H*, by C–H scission", "doubts": ["Some of these results are doubtful; see the notes after them."], "sort": "scission of one of its C–H bonds", "lengths_at_its_top_Å": {"C–H, parting": 1.73}, "barrier_eV": {"r²SCAN+rVV10": 1.04, "rev-vdW-DF2": 0.92, "optB88-vdW": 0.97, "spread": "0.12 eV (12%)"}, "top_eV": {"r²SCAN+rVV10": 0.16, "rev-vdW-DF2": 0.21, "optB88-vdW": -0.07, "spread": "0.28 eV (175%)"}, "reaction_energy_eV": {"r²SCAN+rVV10": -0.55, "rev-vdW-DF2": -0.24, "optB88-vdW": -0.49, "spread": "0.31 eV (56%)"}, "vibrations": "estimated", "log10_prefactor_per_second_at_250_C": 11.7, "notes_on_the_results": {"doubts": ["By r²SCAN+rVV10 at 250 °C its H could return within a second, so its rate holds only if that H is carried off."]}}, "log10_rate_of_the_fastest_reaction_per_site_per_second": {"r²SCAN+rVV10": [-4.7, -4.5, -4.4], "rev-vdW-DF2": [-5.3, -5.0, -4.8], "optB88-vdW": [-2.0, -2.3, -2.5], "spread": [3.3, 2.7, 2.3]}}}, "comparison": {"about": "These are calculated steps on ideal slabs, and no forecast of whether or where a film grows, even where the methods agree. A rule that we built on such steps called 22 of 50 published cases of selective deposition rightly (44%), where always saying “no selectivity” gets 25. What follows comes from the same states as the rates above. The precursor's uptake is how often an empty site gains it for at least a second. Where the bound molecule stays that long, every collision is assumed to count, less any that a calculated saddle before that state turns back. Otherwise it's the collisions times the chance of its likeliest reaction that leaves its central atom there. It has a range where a product can fall back or carry that atom off, or where the whole molecule, if it ignored its neighbours, would fill most sites but leaves within a second, as the further step that uses that state up takes a second or no time. Where r²SCAN+rVV10 has a by-product leave within that second, its calculated exit is the further step, and gives no range. By our own criterion the inhibitor stays where a lone molecule takes the layer's form within 100 s at 100 Pa, and then can't return to the gas within a second. A form that loses an H to a metal, or an acidic one to a bare metallic nitride's N or a metal's adsorbed O (whose hop to the metal is assumed), stays instead unless it's over 0.2 eV uphill in free energy, with that H adsorbed or gone as H₂ at 0.1 Pa, and always where we lack the H's energy. The layer is then taken to be complete, unless heat removes one of its molecules, or takes one over the top of a scission on a metal (other than a β hydrogen's), within a second, which may only thin it, and the precursor then has no rate. Nor has it where a form that wouldn't last crosses such a top, or loses one of two fragments other than H, sooner than it returns to the gas. Otherwise, where no form stays the surface is taken to be clean, though a few molecules may still break there, and where only another form does, whose layer wasn't calculated, the precursor has no rate. A layer is full by our own cut-off on what a further molecule gains, and a missing molecule's site is as it was before the inhibitor came. Further bonds, cross-links and reactions of a molecule's leftover ligands are left out, and only a few sorts of loss were searched. A form that has given off a by-product is assumed not to return, though on a hydroxylated oxide it might, by taking a neighbouring OH's proton.", "the_inhibitor's_fate": {"Co(0001)": {"note": "These leave out its decomposition, which has no calculated rate.", "r²SCAN+rVV10": ["stays unless it decomposes", "stays unless it decomposes", "stays unless it decomposes"], "rev-vdW-DF2": ["stays unless it decomposes", "stays unless it decomposes", "stays unless it decomposes"], "optB88-vdW": ["stays unless it decomposes", "stays unless it decomposes", "stays but may not fill its layer"]}, "HfO₂": {"r²SCAN+rVV10": ["reacts too slowly to stay", "reacts too slowly to stay", "reacts too slowly to stay"], "rev-vdW-DF2": ["reacts too slowly to stay", "reacts too slowly to stay", "reacts too slowly to stay"], "optB88-vdW": ["reacts too slowly to stay", "reacts too slowly to stay", "reacts too slowly to stay"], "HSE06-D3(BJ)": ["reacts too slowly to stay", "reacts too slowly to stay", "reacts too slowly to stay"], "ωB97M-V": ["reacts too slowly to stay", "reacts too slowly to stay", "reacts too slowly to stay"]}}, "at_250_C": {"the inhibitor": "By r²SCAN+rVV10, on Co(0001) the inhibitor stays unless it decomposes, and on HfO₂ it reacts too slowly to stay. On Co(0001) no rate is given for the layer's loss by heat."}}, "run_times": {"about": "Measured hours of all the calculations that this pair draws on, most of which other records share. A card is a GPU.", "programs": ["dft", "dft", "PET-MAD-S 1.6.0", "PET-OMat-S 1.0.0", "simple-dftd3 1.7"], "r²SCAN+rVV10": {"core_hours": 1903.06}, "rev-vdW-DF2": {"core_hours": 129.1}, "optB88-vdW": {"core_hours": 112.47}, "HSE06-D3(BJ)": {"core_hours": 7.58, "card_hours": 0.09}, "ωB97M-V": {"core_hours": 21.6, "card_hours": 0.2}, "searches, and other runs": {"core_hours": 404.39, "card_hours": 0.24}}}